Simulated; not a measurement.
{"formula": "Na2Cu(SO4)2·6H2O", "space_group": "P2_1/c", "property": "relaxed structure and formation energy", "method": {"name": "r²SCAN", "program": "dft", "known_error": "On oxides and halides in our tests, it missed measured formation enthalpies by 0.07 eV per atom and volumes by 1% on average. Its competing phases and elements may have used any of our builds. Put on one zero, their energies agreed within 0.13 meV per atom in nine of ten, but about one magnetic run in fifty ended in another state."}, "notes": ["The hull is built from a list of measured and predicted phases of these elements, in the same method. Most of those were relaxed by a learned potential and then loosely by DFT, which in a few left the potential's cell as it was.", "In our tests the cohesive energies of 22 transition metals missed by 0.4 eV per atom on average, and a compound carries its elements' errors in proportion.", "The formation energy leaves out zero-point energy, which matters with so much hydrogen.", "A label such as H1 counts that element's sites, in the structure's order.", "Our list of phases has no other structure of this formula, so none was compared.", "r²SCAN can choose the wrong magnetic order, or give one to a crystal that really has none."], "caution": "Some of these results are doubtful; see the notes after them.", "values": {"formation_energy_eV_per_atom": -1.297, "energy_above_hull_meV_per_atom": 5, "cohesive_energy_eV_per_atom": 3.87, "band_gap_eV": 1.65, "gap_is_direct": true, "least_direct_gap_eV": 1.65, "density_g_per_cm3": 2.28, "volume_Å3_per_atom": 9.64, "magnetic_order": "ferromagnetic", "kind_of_order_is_decided_in_this_method": false, "net_moment_μB_per_formula_unit": 1.0, "dimensions_of_bonding": 3, "is_polar": false, "nearest_neighbours_Å": {"H–O": 0.97, "S–O": 1.47, "Cu–O": 1.94, "Na–O": 2.36}, "neighbours": {"Na": "5 O at 2.36 to 2.45 Å [distorted NaO₅ trigonal bipyramid; 1 more O at 3.19 Å]", "Cu": "6 O (2 at 1.94, 2 at 1.98 and 2 at 2.42 Å) [CuO₆ octahedron, uneven bonds]", "H1 and H3": "1 O at 0.97 to 0.98 Å, facing 1 O at 1.79 to 1.89 Å (O–H···O 169 to 173°)", "H2, H4, H5 and H6": "1 O at 0.98 to 0.99 Å, facing 1 O at 1.64 to 1.74 Å (O–H···O 164 to 176°)", "S": "4 O (1 at 1.47, 1 at 1.48 and 2 at 1.49 Å)", "O1, O4, O6 and O7": "1 S at 1.47 to 1.49 Å and 1 Na at 2.36 to 2.45 Å", "O2": "2 H at 0.97 and 0.98 Å (104° apart), 1 Na at 2.38 Å and 1 Cu at 2.42 Å", "O3 and O5": "2 H at 0.98 to 0.99 Å (107 to 109° apart) and 1 Cu at 1.94 to 1.98 Å"}, "lowest_mixture_of_other_formulas": [{"formula": "Na2Cu(SO4)2·2H2O", "space_group": "P2_1/c", "share_of_atoms": 0.613, "formation_energy_eV_per_atom": -1.465, "structure_is_from": "the Materials Project"}, {"formula": "H2O", "space_group": "Cmc2_1", "share_of_atoms": 0.387, "formation_energy_eV_per_atom": -1.045, "structure_is_from": "the Materials Project"}], "energy_above_that_mixture_meV_per_atom": 5}, "measured": ["Measured: volume 10.97 Å³/atom (291 K, diffraction)."], "structure": {"cell": {"a": 5.815, "b": 12.232, "c": 8.727, "beta": 105.58}, "sites": [["Na", "4e", 0.3515, 0.1398, 0.662], ["Cu", "2a", 0, 0, 0], ["H", "4e", 0.0571, 0.2068, 0.8672], ["H", "4e", 0.0686, 0.6297, 0.7698], ["H", "4e", 0.0995, 0.1068, 0.2676], ["H", "4e", 0.3197, 0.646, 0.5405], ["H", "4e", 0.336, 0.074, 0.2228], ["H", "4e", 0.3346, 0.5649, 0.3981], ["S", "4e", 0.2635, 0.64, 0.0868], ["O", "4e", 0.0017, 0.6514, 0.0666], ["O", "4e", 0.0757, 0.1365, 0.8193], ["O", "4e", 0.1686, 0.0963, 0.1776], ["O", "4e", 0.31, 0.6115, 0.9341], ["O", "4e", 0.3024, 0.569, 0.5031], ["O", "4e", 0.3584, 0.5521, 0.2057], ["O", "4e", 0.3855, 0.7435, 0.1488]], "relaxed_in": "r²SCAN", "before_relaxation": {"source": "a calculated one from the Materials Project", "space_group": "P2_1/c", "cell": {"a": 5.919, "b": 12.194, "c": 8.928, "beta": 102.86}, "sites": [["Na", "4e", 0.3348, 0.1332, 0.6307], ["Cu", "2a", 0, 0, 0], ["H", "4e", 0.0276, 0.1956, 0.8403], ["H", "4e", 0.0738, 0.6086, 0.7874], ["H", "4e", 0.091, 0.1275, 0.2443], ["H", "4e", 0.3248, 0.6446, 0.5347], ["H", "4e", 0.3281, 0.09, 0.2041], ["H", "4e", 0.3282, 0.5621, 0.393], ["S", "4e", 0.2763, 0.6378, 0.0909], ["O", "4e", 0.0303, 0.6635, 0.0957], ["O", "4e", 0.0615, 0.124, 0.7983], ["O", "4e", 0.1677, 0.1147, 0.1572], ["O", "4e", 0.2867, 0.5844, 0.943], ["O", "4e", 0.296, 0.5669, 0.4987], ["O", "4e", 0.3774, 0.5593, 0.2184], ["O", "4e", 0.4197, 0.7395, 0.1122]]}}, "notes_on_the_results": {"notes": ["DFT reaches this structure both by itself and after a learned potential has taken the relaxation's first steps. No distortion of lower symmetry was looked for, except any that an order of spins or orbitals brings, so the crystal may be unstable against one.", "The lowest orders that were compared lie within 1 meV per magnetic atom of each other, so in this method the crystal would order only below about 10 K, if at all, unless other pairs of spins couple more strongly.", "The crystal's relaxation moved far from the starting structure.", "Through its 5 O, Na shares corners with 1 Cu and 4 S. Through its 6 O, Cu shares corners with 2 Na. Through its 4 O, S shares corners with 4 Na.", "The formation energy is relative to bcc Na, fcc Cu, H₂ molecules, orthorhombic S₈ and O₂ molecules.", "The relaxed crystal is itself among the listed phases, one from the Materials Project, and the Materials Project or the COD lists a sample in its space group.", "The magnetic order is undecided, since the lowest states are too close to rank with confidence.", "The band gap is direct, at Γ. Both edges of the gap belong to the minority spin.", "Without a U, the gap in r²SCAN of a compound with moments on an open d shell can be several times too narrow."]}, "run_times": {"relaxation_and_ground_state": ["The learned potential PET-MAD, first guess at the structure, which DFT may not use (62 atoms): 33 s on 4 vCPUs (AMD EPYC).", "r²SCAN single point, 13 runs (spin-polarised): from 7 s (62 atoms, 12 k-points, light settings) to 82 s (124 atoms, 42 k-points) on 16 vCPUs, summing to 6.5 min.", "r²SCAN single point (62 atoms, 12 k-points, light settings): 40 s on 4 vCPUs (Intel Xeon).", "r²SCAN relaxation, 2 runs (62 atoms, spin-polarised): 26 s (20 k-points, 7 steps) and 46 s (12 k-points, 6 steps) on 16 vCPUs.", "r²SCAN single point with band energies, 2 runs (62 atoms, 84 k-points, spin-polarised): 32 s (bands at 11 k-points) and 57 s (bands at 74 k-points) on 16 vCPUs (AMD EPYC).", "Together these used 2.5 vCPU-hours."]}}